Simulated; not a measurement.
{"formula": "CuNi2AsO6", "space_group": "P1", "property": "relaxed structure and formation energy", "method": {"name": "r²SCAN+U (U = 3 eV on Cu and 2.4 eV on Ni)", "program": "dft", "known_error": "On oxides, oxysalts and halides of mono- and divalent Cu in our tests, each left out of the fit of its elements' energies, it missed measured formation enthalpies by 0.02 eV per atom on average. Its competing phases and elements may have used any of our builds. Put on one zero, their energies agreed within 0.13 meV per atom in nine of ten, but about one magnetic run in fifty ended in another state."}, "notes": ["A learned potential took the relaxation's first steps, and DFT finished it. No distortion of lower symmetry was looked for, except any that an order of spins or orbitals brings, so the crystal may be unstable against one.", "The hull is built from a list of measured and predicted phases of these elements, in the same method. Most of those were relaxed by a learned potential and then loosely by DFT, which in a few left the potential's cell as it was.", "The energies of the metals with a U, and of O₂, F₂ and Cl₂, each have a shift that is fitted to measured formation enthalpies.", "A label such as Ni1 counts that element's sites, in the structure's order.", "The formation energy is relative to Cu's fitted energy, Ni's fitted energy, black As (not its usual form) and O₂'s fitted energy.", "Our list of phases has no other structure of this formula, so none was compared.", "Its gap is called direct or indirect in the zone of the magnetic cell, which is twice as large as the crystal's primitive cell and folds its bands.", "In our tests on ten oxides and oxychlorides of divalent Cu, the gap in r²SCAN with a U missed measured ones by 0.4 eV on average, and was from 1.0 too narrow to 0.4 too wide.", "r²SCAN+U can choose the wrong magnetic order, or give one to a crystal that really has none.", "Where Cu is beyond divalent, the gap and the moments can be false: r²SCAN with a U gave both to LaCuO₃, whose films are paramagnetic metals (Wang et al., arXiv:2504.07369, 2025)."], "caution": "Some of these results are doubtful; see the notes after them.", "structure": {"cell": {"a": 4.814, "b": 5.013, "c": 5.224, "alpha": 64.41, "beta": 89.5, "gamma": 60.81}, "sites": [["Cu", "1a", 0, 0, 0], ["Ni", "1a", 0.2015, 0.5906, 0.5996], ["Ni", "1a", 0.7191, 0.561, 0.1361], ["As", "1a", 0.5084, 0.9709, 0.5403], ["O", "1a", 0.1446, 0.0777, 0.3243], ["O", "1a", 0.3143, 0.0836, 0.8127], ["O", "1a", 0.4404, 0.4042, 0.3611], ["O", "1a", 0.5792, 0.5245, 0.7875], ["O", "1a", 0.7956, 0.7944, 0.3344], ["O", "1a", 0.9104, 0.778, 0.8061]], "relaxed_in": "r²SCAN+U (U = 3 eV on Cu and 2.4 eV on Ni)", "before_relaxation": {"source": "a calculated one from the Alexandria database", "space_group": "P1", "cell": {"a": 4.897, "b": 5.088, "c": 5.224, "alpha": 63.78, "beta": 89.25, "gamma": 62.67}, "sites": [["Cu", "1a", 0, 0, 0], ["Ni", "1a", 0.1977, 0.5891, 0.598], ["Ni", "1a", 0.7193, 0.5607, 0.1234], ["As", "1a", 0.504, 0.9838, 0.5162], ["O", "1a", 0.1325, 0.082, 0.3036], ["O", "1a", 0.2869, 0.102, 0.7902], ["O", "1a", 0.4382, 0.4059, 0.3361], ["O", "1a", 0.5872, 0.546, 0.7653], ["O", "1a", 0.7814, 0.8149, 0.3029], ["O", "1a", 0.8929, 0.8071, 0.8034]]}}, "values": {"formation_energy_eV_per_atom": -1.14, "energy_above_hull_meV_per_atom": 70, "band_gap_eV": 0.77, "gap_is_direct": false, "least_direct_gap_eV": 0.81, "density_g_per_cm3": 6.09, "volume_Å3_per_atom": 9.6, "magnetic_order": "antiferromagnetic", "kind_of_order_is_decided_in_this_method": true, "net_moment_μB_per_formula_unit": 0.0, "dimensions_of_bonding": 3, "is_polar": true, "nearest_neighbours_Å": {"As–O": 1.8, "Ni–O": 1.88, "Cu–O": 1.91}, "neighbours": {"Cu": "6 O (5 at 1.91 to 2.14 and 1 at 2.45 Å) [CuO₆ octahedron, uneven bonds, angles 72 to 103°]", "Ni1": "6 O at 1.88 to 2.10 Å [NiO₆ octahedron, uneven bonds, angles 77 to 100°]", "Ni2": "6 O at 2.00 to 2.18 Å [NiO₆ octahedron, angles 72 to 103°]", "As": "6 O at 1.80 to 1.92 Å [AsO₆ octahedron, angles 82 to 97°]", "O1, O2, O4, O5 and O6": "1 As at 1.80 to 1.92 Å, 2 Ni at 1.88 to 2.18 Å and 1 Cu at 1.91 to 2.14 Å", "O3": "1 As at 1.80 Å, 2 Ni at 1.92 and 2.00 Å and 1 Cu at 2.45 Å"}, "shortest_distances_of_other_pairs_Å": {"Cu–Ni": 2.74, "Ni–Ni": 3.46}, "lowest_mixture_of_other_formulas": [{"formula": "Ni3(AsO4)2", "space_group": "Cmce", "share_of_atoms": 0.406, "formation_energy_eV_per_atom": -1.414, "structure_is_from": "the Materials Project"}, {"formula": "Ni17O4(AsO6)2(AsO4)4", "space_group": "P2_1/c", "share_of_atoms": 0.344, "formation_energy_eV_per_atom": -1.373, "structure_is_from": "the Materials Project"}, {"formula": "CuO", "space_group": "C2/c", "share_of_atoms": 0.2, "formation_energy_eV_per_atom": -0.813, "structure_is_from": "the Materials Project"}, {"formula": "O2", "share_of_atoms": 0.05}], "energy_above_that_mixture_meV_per_atom": 70}, "notes_on_the_results": {"notes": ["Through its 6 O, Cu shares a face with 1 Ni, edges with 3 Ni, and corners with 3 Ni and 6 As. Through its 6 O, Ni1 shares a face with 1 Cu, edges with 3 As, and corners with 3 Cu and 6 Ni (Ni–O–Ni 124 to 139°). Through its 6 O, Ni2 shares a face with 1 As, edges with 3 Cu, and corners with 6 Ni (Ni–O–Ni 124 to 139°) and 3 As. Through its 6 O, As shares a face with 1 Ni, edges with 3 Ni, and corners with 6 Cu and 3 Ni.", "Occupations of the d shells' natural orbitals, out of 1 for each spin, with U = 3 eV on Cu and 2.4 eV on Ni: Cu, majority 1.00 × 2, 0.99 × 3 and minority 1.00 × 3, 0.99, 0.32; Ni1, majority 1.00 × 3, 0.99, 0.65 and minority 0.99 × 3, 0.32, 0.23; Ni2, majority 1.00 × 2, 0.99 × 2, 0.98 and minority 0.99 × 3, 0.16, 0.15.", "The electrons with a U may settle in several states, and this is the lowest that a search found in this cell."]}, "run_times": {"relaxation_and_ground_state": ["The learned potential PET-OMat, first guess at the structure, which DFT may not use (10 atoms): 13 s on 4 vCPUs (AMD EPYC).", "r²SCAN+U single point, 7 runs: from 23 s (20 atoms, 24 k-points, spin-polarised, light settings) to 33 s (10 atoms, 100 k-points, spin-polarised) on 4 vCPUs (AMD EPYC), summing to 3.2 min.", "r²SCAN+U single point, 40 runs (spin-polarised): from 11 s (10 atoms, 210 k-points, light settings) to 47 s (20 atoms, 224 k-points) on 16 vCPUs (AMD EPYC), summing to 15 min.", "r²SCAN+U search for the lowest filling of the orbitals, 3 runs (spin-polarised, light settings): from 27 s (20 atoms, 18 k-points) to 58 s (10 atoms, 3×3×3 k-mesh) on 4 vCPUs (AMD EPYC), summing to 2.0 min.", "r²SCAN+U relaxation, 2 runs (spin-polarised): 57 s (20 atoms, 90 k-points, 7 steps) and 75 s (10 atoms, 392 k-points, 10 steps) on 16 vCPUs (AMD EPYC).", "r²SCAN+U single point with band energies, 2 runs (20 atoms, 224 k-points, spin-polarised): 54 s (bands at 37 k-points) and 1.8 min (bands at 336 k-points) on 16 vCPUs (AMD EPYC).", "Together these used 5.8 vCPU-hours."]}}